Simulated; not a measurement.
{"formula": "EuClF", "space_group": "P4/nmm", "property": "Bader charges", "method": {"name": "r²SCAN, with Bader's analysis of the density", "program": "our DFT code", "known_error": "In our tests on over 100 crystals, our DFT code's and VASP's mean charges of an element differed by 0.01 e in the median, and by about 0.3 e at most, in perchlorates, where our DFT code's match a calculation with all the electrons."}, "notes": ["A Bader charge is not an oxidation state: in a salt it's usually smaller, and in an alloy it also counts how the atoms share the space.", "Our own script averages the atoms' charges, and gives any maximum of the density on a bond between two like atoms of a non-metal or metalloid to those atoms.", "The remaining notes are on the crystal's structure and ground state.", "r²SCAN can make the volume of a compound of divalent Eu 5% too small.", "r²SCAN puts europium's filled 4f states too high, so the real gap may be much wider than r²SCAN's.", "r²SCAN can choose the wrong magnetic order, or give one to a crystal that really has none."], "caution": "The crystal's structure or ground state is in some doubt; see the notes after the results.", "values": {"mean_charges_e": {"Eu": 1.65, "Cl": -0.81, "F": -0.84}, "mean_basin_volumes_Å3": {"Eu": 18.3, "Cl": 27.2, "F": 12.7}}, "structure": {"origin_choice": 2, "cell": {"a": 4.087, "c": 6.978}, "sites": [["Eu", "2c", 0.25, 0.25, 0.2053], ["Cl", "2c", 0.25, 0.25, 0.6456], ["F", "2a", 0.75, 0.25, 0]], "relaxed_in": "r²SCAN", "starting_structure": "a calculated one from the Materials Project"}, "ground_state": {"method": "r²SCAN", "program": "our DFT code", "energy_above_hull_meV_per_atom": 0, "magnetic_order": "ferromagnetic", "kind_of_order_is_decided_in_this_method": false}, "notes_on_the_results": {"notes": ["The remaining notes are on the crystal's structure and ground state.", "The magnetic order is undecided, since the lowest states are too close to rank with confidence.", "The gap depends on the order: in r²SCAN and on the same k-points, another state, with opposed spins and no net moment, has a gap that is 0.15 eV wider."]}, "run_times": {"this_property": ["Our DFT code, r²SCAN single point with Bader charges (6 atoms, 392 k-points, spin-polarised): 31 s on 4 vCPUs (AMD EPYC)."]}}